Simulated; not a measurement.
{"formula": "Rb3Np2PuSe6", "space_group": "C2/m", "property": "effective masses", "method": {"name": "r²SCAN+rVV10 without spin–orbit coupling or phonons, as the bare bands' conductivity masses, averaged over each edge's carriers at 300 K", "program": "The DFT code and BoltzTraP2 26.3.1", "known_error": "We have no test on magnets or on bands as narrow as its electrons', whose masses depend strongly on the functional, and whose real carriers often hop as small polarons."}, "notes": ["A carrier's mass is the harmonic mean over directions.", "The distance to the next band is the least at one k-point, among the states within 0.1 eV of the edge.", "A density-of-states mass is that of one band with both spins which would hold as many carriers.", "The moments are held in their order, which a real crystal may have lost at 300 K. Another order, even of nearly the same energy, can halve or double a heavy mass.", "In reality an actinide's 5f bands are much changed by spin–orbit coupling and by correlation, which are left out, so the figures for any edge that is made of them are only a rough guide.", "Coordinates of k are in the reciprocal axes of the conventional cell.", "The remaining notes are on the crystal's structure and ground state.", "A partly filled 5f shell has several states in r²SCAN, and a calculation can end in one that is up to 0.1 eV per atom above the lowest, with another gap and another ranking of the magnetic orders.", "The ground state's moments on neptunium and plutonium are the spins alone, without the orbital moments that spin–orbit coupling brings. The real moments on neptunium and plutonium, and their order, may be quite different, or they may vanish.", "r²SCAN puts the filled 5f levels of neptunium and plutonium too high and the empty ones too low, so the real gap may be much wider than r²SCAN's.", "r²SCAN+rVV10 can choose the wrong magnetic order, or give one to a crystal that really has none."], "caution": "Some of these results are doubtful; see the notes after them.", "structure": {"cell": {"a": 7.487, "b": 12.996, "c": 8.263, "beta": 107.54}, "sites": [["Rb", "2a", 0, 0, 0], ["Rb", "4g", 0, 0.3334, 0], ["Np", "4h", 0, 0.1669, 0.5], ["Pu", "2d", 0, 0.5, 0.5], ["Se", "4i", 0.2357, 0, 0.7014], ["Se", "8j", 0.233, 0.3331, 0.7007]], "relaxed_in": "r²SCAN+rVV10", "starting_structure": "a calculated one from the Alexandria database"}, "values": {"electron_mass_mₑ": 12, "electron_masses_by_direction_mₑ": {"at 7° from a": 5.8, "along b": 17, "at 7° from the normal to the ab plane": 38}, "electron_density_of_states_mass_mₑ": 7.9, "effective_density_of_conduction_states_at_300_K_per_cm3": 5.5e+20, "conduction_bottom_at": "zone-boundary point k = (0, 1, 0.5)", "distance_to_the_next_conduction_band_of_its_spin_eV": 0.05, "distance_to_the_conduction_bottom_of_the_other_spin_eV": 0.82, "hole_mass_mₑ": 2.0, "hole_masses_by_direction_mₑ": {"along a": 0.86, "along b": 3.1, "normal to the ab plane": 25}, "hole_density_of_states_mass_mₑ": 4.5, "effective_density_of_valence_states_at_300_K_per_cm3": 2.4e+20, "valence_top_at": "zone-boundary point k = (0.5, 0.5, −0.5)", "distance_to_the_next_valence_band_of_its_spin_eV": 0.03, "distance_to_the_valence_top_of_the_other_spin_eV": 1.58}, "ground_state": {"method": "r²SCAN+rVV10", "program": "dft", "energy_above_hull_meV_per_atom": 0, "magnetic_order": "ferromagnetic"}, "notes_on_the_results": {"notes": ["HSE06 puts the conduction bottom at zone-boundary point k = (0.5, 0.5, −0.5), so the electrons' masses may differ from these.", "HSE06 puts the valence top at Γ, so the holes' masses may differ from these.", "The gap of these bands, 0.61 eV, is well under HSE06's, 1.70, so their edges may be other states than the real ones, or have other shapes."]}, "run_times": {"this_property": ["r²SCAN+rVV10 single point with band energies, 6 runs (12 atoms, 128 k-points, spin-polarised): from 1.9 min (bands at 55 k-points) to 5.8 min (bands at 299 k-points) on 16 vCPUs, summing to 21 min.", "BoltzTraP2, band interpolation and Boltzmann transport (12 atoms, 11 bands, 672 irreducible k-points): 44 s on 4 vCPUs (AMD EPYC).", "Together these used 5.6 vCPU-hours."]}}